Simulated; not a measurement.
{"formula": "KY(NH2)4", "space_group": "C2/c", "property": "Bader charges", "method": {"name": "r²SCAN, with Bader's analysis of the density", "program": "our DFT code", "known_error": "In our tests on over 100 crystals, our DFT code's and VASP's mean charges of an element differed by 0.01 e in the median, and by about 0.3 e at most, in perchlorates, where our DFT code's match a calculation with all the electrons."}, "notes": ["Sites are numbered by element in the order of the structure's list, and are given only where an element's atoms differ by 0.05 e or more.", "A Bader charge is not an oxidation state: in a salt it's usually smaller, and in an alloy it also counts how the atoms share the space.", "Our own script averages the atoms' charges, and gives any maximum of the density on a bond between two like atoms of a non-metal or metalloid to those atoms.", "The remaining notes are on the crystal's structure and ground state.", "The gap in r²SCAN is typically 20 to 30% too narrow, by our tests."], "values": {"mean_charges_e": {"K": 0.84, "Y": 2.22, "N": -1.4, "H": 0.32}, "charges_of_unlike_sites_e": {"H1": 0.32, "H2": 0.29, "H3": 0.31, "H4": 0.34}, "mean_basin_volumes_Å3": {"K": 21.0, "Y": 13.4, "N": 19.3, "H": 5.2}}, "structure": {"cell": {"a": 7.233, "b": 16.556, "c": 5.931, "beta": 120.32}, "sites": [["K", "4e", 0, 0.1945, 0.25], ["Y", "4e", 0, 0.434, 0.25], ["N", "8f", 0.2137, 0.4544, 0.7115], ["N", "8f", 0.2115, 0.3349, 0.2036], ["H", "8f", 0.1355, 0.0224, 0.2051], ["H", "8f", 0.1406, 0.1483, 0.7607], ["H", "8f", 0.1488, 0.3059, 0.0282], ["H", "8f", 0.216, 0.416, 0.8477]], "relaxed_in": "r²SCAN", "starting_structure": "a calculated one from the Materials Project"}, "ground_state": {"method": "r²SCAN", "program": "our DFT code", "energy_above_hull_meV_per_atom": 0, "magnetic_order": "none"}, "run_times": {"this_property": ["Our DFT code, r²SCAN single point with Bader charges (28 atoms, 175 k-points): 12 s on 16 vCPUs (AMD EPYC)."]}}